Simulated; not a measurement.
{"formula": "YNiAl", "space_group": "P-62m", "property": "relaxed structure and ground state", "method": {"name": "r²SCAN", "program": "VASP 6.6.1", "in_general": "The crystal is relaxed with density functional theory in VASP, a plane-wave PAW code, using r²SCAN, a meta-GGA functional, with spin. DFT starts from a learned potential's guess (PET-MAD or PET-OMat) where that lies near the starting structure, and from the starting structure too where the guess goes far. A few collinear magnetic orders are tried wherever a moment survives, and the relaxation keeps the starting symmetry unless such an order lowers it. All this is at 0 K, for perfectly ordered crystals, without zero-point energy, spin–orbit coupling, a Hubbard U or long-range dispersion forces. VASP gives the energies, forces and stresses, and our own optimiser moves the atoms and the cell, with the stress corrected for the finite cutoff."}, "structure": {"cell": {"a": 6.926, "c": 3.905}, "sites": [["Y", "3f", 0.4168, 0, 0], ["Ni", "1a", 0, 0, 0], ["Ni", "2d", "1/3", "2/3", 0.5], ["Al", "3g", 0.7675, 0, 0.5]], "relaxed_in": "r²SCAN", "starting_structure": "a calculated one from the Materials Project", "before_relaxation": {"space_group": "P-62m", "cell": {"a": 6.938, "c": 3.888}, "sites": [["Y", "3f", 0.417, 0, 0], ["Ni", "1a", 0, 0, 0], ["Ni", "2d", "1/3", "2/3", 0.5], ["Al", "3g", 0.7675, 0, 0.5]]}}, "values": {"volume_Å3_per_atom": 18.02, "density_g_per_cm3": 5.36, "formation_energy_eV_per_atom": -0.59, "cohesive_energy_eV_per_atom": 4.71, "band_gap_eV": 0.0, "magnetic_order": "none"}, "notes_on_the_results": {"notes": ["Relaxed YNiAl: space group P-62m, 9 atoms in the primitive cell, 18.02 Å³ per atom, 5.36 g/cm³", "Neighbours: Y has 5 Ni (4 at 2.85 and 1 at 2.89 Å), 6 Al (2 at 3.12 and 4 at 3.18 Å) and 4 Y at 3.60 Å. Ni1 has 6 Al at 2.53 Å and 3 Y at 2.89 Å. Ni2 has 3 Al at 2.73 Å and 6 Y at 2.85 Å. Al has 4 Ni (2 at 2.53 and 2 at 2.73 Å), 2 Al at 2.79 Å and 6 Y (2 at 3.12 and 4 at 3.18 Å). The shortest Ni–Ni distance is 3.90 Å.", "Formation energy: −0.590 eV per atom, from hcp Y (space group P6_3/mmc, ferromagnetic in r²SCAN, unlike the real metal; the moments lower it by about 40 meV per atom), ferromagnetic fcc Ni (space group Fm-3m) and fcc Al (space group Fm-3m).", "Cohesive energy: 4.71 eV per atom, from free atoms. The elements' own are Y 4.13, Ni 4.63, Al 3.60. These all leave out spin–orbit coupling, which usually lowers a free atom's energy more than a bound one's, and so would probably lower the crystal's cohesive energy by up to about 0.04 eV per atom.", "Magnetism: no moments. No lower state came from starting with parallel or opposed spins. The first, coarse run had moments, which died in the relaxation.", "Band gap (r²SCAN): none, so it is a metal. The density of states at the Fermi level, averaged over about 0.1 eV, is 0.78 per eV per atom."]}, "run_times": {"this_calculation": ["VASP, r²SCAN single point, 9 runs (9 atoms): from 3.5 min (45 k-points, spin-polarised, light settings) to 49 min (200 k-points, spin-polarised, light settings) on 4 vCPUs (AMD EPYC), summing to 1.8 h.", "VASP, r²SCAN single point, 3 runs (18 atoms, spin-polarised, light settings): from 8.1 min (100 k-points) to 22 min (144 k-points) on 16 vCPUs, summing to 41 min.", "The learned potential PET-OMat, finite-difference Hessian to precondition DFT's relaxation, 3 runs (9 atoms): 9 to 12 s each on 4 vCPUs (AMD EPYC), summing to 31 s.", "VASP, r²SCAN relaxation, 3 runs (9 atoms): from 13 min (200 k-points, spin-polarised, 7 steps) to 15 min (200 k-points, spin-polarised, 8 steps) on 16 vCPUs (AMD EPYC), summing to 43 min.", "VASP, r²SCAN single point with band energies (9 atoms, 360 k-points, bands at 88 k-points): 6.4 min on 16 vCPUs (AMD EPYC).", "Together these used 31 vCPU-hours."]}}